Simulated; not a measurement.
{"formula": "SnO2", "space_group": "Pbcn", "property": "relaxed structure and formation energy", "method": {"name": "r²SCAN", "program": "dft", "known_error": "On oxides and halides in our tests, it missed measured formation enthalpies by 0.07 eV per atom and volumes by 1% on average. Its competing phases and elements may have used any of our builds. Put on one zero, their energies agreed within 0.13 meV per atom in nine of ten, but about one magnetic run in fifty ended in another state."}, "notes": ["A learned potential took the relaxation's first steps, and DFT finished it. No distortion of lower symmetry was looked for, except any that an order of spins or orbitals brings, so the crystal may be unstable against one.", "The values with spin–orbit coupling rest on a further run, with no atom moved. All the others leave it out.", "The hull is built from a list of measured and predicted phases of these elements, in the same method. Most of those were relaxed by a learned potential and then loosely by DFT, which in a few left the potential's cell as it was.", "The formation energy is relative to grey Sn and O₂ molecules.", "The gap of an oxide of Zn, Cd, In or tetravalent Sn in r²SCAN is often half the real one."], "values": {"formation_energy_eV_per_atom": -1.852, "energy_above_hull_meV_per_atom": 17, "cohesive_energy_eV_per_atom": 4.83, "band_gap_eV": 2.07, "gap_is_direct": false, "least_direct_gap_eV": 2.08, "density_g_per_cm3": 7.03, "volume_Å3_per_atom": 11.86, "magnetic_order": "none", "formation_energy_with_spin_orbit_eV_per_atom": -1.844, "band_gap_with_spin_orbit_eV": 2.07, "least_direct_gap_with_spin_orbit_eV": 2.09, "dimensions_of_bonding": 3, "is_polar": false, "nearest_neighbours_Å": {"Sn–O": 2.04}, "neighbours": {"Sn": "6 O (2 at 2.04, 2 at 2.06 and 2 at 2.11 Å) [SnO₆ octahedron, angles 78 to 100°]", "O": "3 Sn (1 at 2.04, 1 at 2.06 and 1 at 2.11 Å)"}, "shortest_distances_of_other_pairs_Å": {"Sn–Sn": 3.23}, "lowest_mixture_of_other_formulas": [{"formula": "Sn2O3", "space_group": "R-3", "share_of_atoms": 0.833, "formation_energy_eV_per_atom": -1.62, "structure_is_from": "OQMD"}, {"formula": "O2", "space_group": "C2/m", "share_of_atoms": 0.167, "formation_energy_eV_per_atom": -0.028, "structure_is_from": "the Materials Project"}], "energy_above_that_mixture_meV_per_atom": -497}, "measured": ["Measured on SnO2 (Pbcn): band gap 3.74 eV (film, optical transmission).", "Measured on SnO2 (P42/mnm): cohesive energy 1381.1 kJ/mol (enthalpy of atomisation at 298.15 K).", "Measured on SnO2 (P42/mnm): cohesive energy 1381.1 kJ/mol (standard enthalpy of atomisation at 298 K).", "Measured on SnO2 (tetragonal, P42/mnm): cohesive energy 4.77 eV per atom (atomization enthalpy at 298 K, thermochemical cycle).", "Measured on SnO2 (cassiterite, P42/mnm): density 6.99 g/cm³ (gem-quality mineral).", "Measured on SnO2 (P42/mnm): density 6.95 g/cm³ (298 K).", "Measured on SnO2 (tetragonal, P42/mnm): density 7 g/cm³.", "Measured on SnO2 (rutile, P42/mnm): formation enthalpy -138.8 kcal/mol.", "Measured on SnO2 (tetragonal, P42/mnm): formation enthalpy -580.7 kJ/mol (298 K).", "Measured on SnO2 (P42/mnm): volume 11.91 Å³/atom (diffraction).", "Measured on SnO2 (P42/mnm): volume 11.97 Å³/atom (diffraction).", "Measured on SnO2 (P42/mnm): volume 11.92 Å³/atom (diffraction)."], "structure": {"cell": {"a": 4.731, "b": 5.745, "c": 5.239}, "sites": [["Sn", "4c", 0, 0.1651, 0.25], ["O", "8d", 0.2298, 0.1077, 0.5789]], "relaxed_in": "r²SCAN", "before_relaxation": {"source": "a calculated one from the Open Quantum Materials Database", "space_group": "Pbcn", "cell": {"a": 4.725, "b": 5.765, "c": 5.275}, "sites": [["Sn", "4c", 0, 0.1653, 0.25], ["O", "8d", 0.2326, 0.1055, 0.5775]]}}, "notes_on_the_results": {"notes": ["Through its 6 O, Sn shares edges with 2 Sn, and corners with 8 Sn (Sn–O–Sn 127 to 128°).", "The crystal lies 17 meV per atom above another structure of this formula, one from the Materials Project in space group P4_2/mnm. That structure has a formation energy of −1.869 eV per atom and 12.1 Å³ per atom, and is listed with 6 atoms in its primitive cell. On its own mesh of k-points, that structure's gap is 1.8 eV in r²SCAN.", "No moments survive from a start with parallel spins.", "The band gap is indirect, from a point near k = (0.39, 0, 0) to Γ. The least direct gap lies at Γ. Here k is in the reciprocal axes of the conventional cell."]}, "run_times": {"relaxation_and_ground_state": ["r²SCAN single point, 3 runs (12 atoms): from 3 s (48 k-points) to 9 s (256 k-points) on 4 vCPUs (Intel Xeon 6975P-C), summing to 20 s.", "r²SCAN relaxation (12 atoms, 72 k-points, 4 steps): 7 s on 4 vCPUs (Intel Xeon 6975P-C).", "r²SCAN single point with band energies, 2 runs (12 atoms, 72 k-points): 9 s (bands at 11 k-points) and 13 s (bands at 96 k-points) on 4 vCPUs (Intel Xeon).", "r²SCAN+SOC single point with band energies (12 atoms, 48 k-points, bands at 12 k-points): 12 s on 4 vCPUs (Intel Xeon 6975P-C).", "Together these used 4.1 vCPU-minutes."]}}